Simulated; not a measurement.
{"formula": "RbMnOSe", "space_group": "Pmmn", "property": "orbital make-up of the electronic states", "method": {"name": "r²SCAN, with Löwdin's projections of the states", "program": "our DFT code", "known_error": "In our tests on 61 crystals, our DFT code and VASP agreed within 0.05 eV on a centre and 1 point on a share nine times in ten, but another choice of orbitals often changes a share by 10 to 60% of itself, and typically moves a centre by 0.1 eV, or by 0.3 for an early metal's d and 0.7 for a metal's p."}, "notes": ["Our DFT code projects the states on free atoms' orbitals, made orthogonal by Löwdin's method, and our own script averages over energy, so counts and shares are approximate.", "A shell's centre is the mean energy of the middle 80% of its filled states, over all its element's atoms, and its marks are the means around their 10% and 90% points. Its count includes its share of the bonds, so a formally empty shell has one too.", "What a shell has below the lowest energy that is counted, as in the 2s bands of N, O and F, is left out, so its count can be short.", "Energies are from the Fermi level, and states are counted down to −12 eV, or −17 for Rb 4p. A shell may have gaps between its marks, so its centre is a mean and needn't be a level. Weight in a distant band can pull a mark far out, and the centre too.", "Densities of states are of both spins, and are converged to about 5%, except beside narrow peaks and in dips. Those at the Fermi level are averaged over about 0.1 eV, so beside a steep edge they take in its tail.", "The empty d shell of Rb isn't projected on, though those of Ca, Sr and Ba are. So the other atoms' figures take in part of that weight, and can read up to about a fifth higher than they would beside one of those three.", "The rest of the states lies in shells that aren't named, such as most elements' outer s, or in no orbital, as between the atoms. Most metals' empty p shells aren't projected on, so their neighbours' counts and shares take in part of that weight.", "These states are calculated without spin–orbit coupling, which would split Rb 4p and Se 4p.", "The remaining notes are on the crystal's structure and ground state.", "Without a U, r²SCAN can turn an insulating sulfide or selenide with moments into a metal, as r²SCAN did GaV₄S₈ in our tests, though most such metals had no gap in HSE06 either.", "r²SCAN can give a metal moments that are too large, or that the real one lacks, and can choose the wrong order."], "structure": {"origin_choice": 2, "cell": {"a": 5.635, "b": 5.8, "c": 10.985}, "sites": [["Rb", "2a", 0.25, 0.25, 0.0698], ["Rb", "2b", 0.25, 0.75, 0.27], ["Mn", "4e", 0.25, 0.0007, 0.5473], ["O", "4f", 0.5019, 0.25, 0.5037], ["Se", "4e", 0.25, 0.511, 0.7897]], "relaxed_in": "r²SCAN", "starting_structure": "a calculated one from the Open Quantum Materials Database"}, "values": {"filled_shells": {"Rb 4p": {"electrons_per_atom": 6.0, "centre_eV": -11.9, "lower_mark_eV": -12.5, "upper_mark_eV": -11.3}, "Mn 3d": {"electrons_per_atom": 5.2, "centre_eV": -3.33, "lower_mark_eV": -5.8, "upper_mark_eV": -1.4}, "O 2p": {"electrons_per_atom": 5.2, "centre_eV": -4.75, "lower_mark_eV": -6.6, "upper_mark_eV": -2.0}, "Se 4p": {"electrons_per_atom": 4.8, "centre_eV": -2.46, "lower_mark_eV": -4.3, "upper_mark_eV": -1.0}}, "states_at_the_fermi_level_per_eV_per_atom": 0.12, "mean_states_per_eV_per_atom_in_ranges_from_the_fermi_level": {"−1.5 to 0 eV": 0.35, "−0.3 to 0 eV": 0.13, "0 to 0.3 eV": 0.12, "0 to 1.5 eV": 0.094}, "shares_at_the_fermi_level_percent": {"Se 4p": 34, "Mn 3d": 34, "O 2p": 25, "the rest": 7}, "states_at_the_fermi_level_per_eV_per_atom_of_its_element": {"Mn 3d": 0.16, "O 2p": 0.11, "Se 4p": 0.16}}, "ground_state": {"method": "r²SCAN", "program": "our DFT code", "energy_above_hull_meV_per_atom": 176, "magnetic_order": "antiferromagnetic"}, "notes_on_the_results": {"notes": ["Within 1.5 eV of the Fermi level the density of states, per eV and atom and averaged over about 0.1 eV, is highest (0.74) at the lower end of that range. Within 1.5 eV of the Fermi level it is lowest (0.050) at +1.15 eV.", "The remaining notes are on the crystal's structure and ground state.", "The crystal's relaxation began in space group P2_1/m with 16 atoms in the primitive cell, and ended within 0.03 Å of the higher symmetry of space group Pmmn."]}, "run_times": {"this_property": ["Our DFT code, r²SCAN single point with density of states (16 atoms, 280 k-points, 864-point k-mesh for the density of states, spin-polarised): 14 min on 16 vCPUs (Intel Xeon)."]}}